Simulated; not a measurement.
{"material": "amorphous SiO₂/largely crystalline HfO₂ with an oxide layer of 75% Mo and 25% V", "family": "dipole layers between amorphous silica and largely crystalline hafnia", "design": {"dopant": "V", "codopant": "Mo", "share": 75}, "added_cations_1e14_per_cm2": {"Mo": 5.44, "V": 1.81}, "method": "Learned potentials made this structure. NEP89 quenched the two films, and PET-MAD relaxed them, and then, with every mass set to 25 u, melted the middle of the stack at 5000 K, held it at 3200 K for 4.5 ps, cooled it to 1400 K in 9 ps and then to 100 K, and relaxed it. r²SCAN at 500 eV (PAW, Γ point, dipole correction) then relaxed it for up to 12 steps, towards 0.12 eV/Å. Atoms tagged 0 stayed where the potentials put them, and those tagged 2 moved as one body. The undoped stacks' and crystalline oxides' values were calculated beforehand in the DFT code, with the same PAW files. A threshold shift is the vacuum step of a blank, which is the same stack with a layer of HfO₂, less this stack's.", "check_against_measurements": "This method missed its check: for six elements, differences between mean shifts were 0.32 V off, where 0.25 was allowed and predicting no change gives 0.44. That supports a large change's direction, and not its size. The other quantities are unchecked. No measured shift was compared for Mo. No measured shift was compared for V.", "limits": "There is no silicon channel, gate metal or fixed charge, and the layer was put at the interface by hand. The potentials have no explicit long-range electrostatics. PET-MAD's energies favour large dipoles more than r²SCAN's do, so it probably exaggerates differences between layers. The slab's free faces can set its gap. The melt's height is fixed by an assumed volume for each oxide, which the added thickness mostly repeats.", "note": "This is one small glass. Its step scatters from glass to glass by 0.6 to 1.2 V, depending on the layer, so only the mean of many is a prediction. A state's shares are as the DFT code divides it among the atoms, and another division would give other shares.", "zero_of_the_shifts": "The blank only adds HfO₂ to HfO₂, which should shift nothing, yet its vacuum step lies 0.26 ± 0.05 V from that of the stack with no layer, for an unknown cause. So the zero of these shifts is unsure by about that much, and those from the blank were mostly more negative than the measured ones. This layer's mean shift is negative from the blank and positive from the stack with no layer, so the calculation doesn't show which way it moves a threshold.", "threshold_shift_of_all_cells_V": {"mean": -0.216, "standard_error": 0.086, "cells": 121, "mean_from_the_stack_with_no_layer": 0.033}, "r2SCAN": {"vacuum_step_hafnia_less_silica_eV": -1.153, "slab_gap_eV": 2.202, "highest_filled_state_shares": {"O": 0.95, "Si": 0.0, "Hf": 0.04, "V": 0.0, "Mo": 0.01}, "lowest_empty_state_shares": {"O": 0.37, "Si": 0.03, "Hf": 0.0, "V": 0.0, "Mo": 0.6}, "threshold_shift_V": -0.124, "largest_force_left_eV_per_angstrom": 0.103, "dopants": {"Mo": {"effective_coordination_number": 4.11, "oxygen_bond_angstrom": 1.801, "share_of_its_oxygens_on_Si": 0.22, "share_of_its_oxygens_on_Hf": 0.41}, "V": {"effective_coordination_number": 4.03, "oxygen_bond_angstrom": 1.73, "share_of_its_oxygens_on_Si": 0.22, "share_of_its_oxygens_on_Hf": 0.33}}, "Si_O_Si_bridges": 43, "oxygens_on_one_Si": 10, "O_O_bonds": 0}, "structure_from_the_learned_potentials": {"cell_angstrom": [10.5, 10.5, 31.0], "elements": "O O O O O O Si O Si Si Si O O O O O Si Si Si O O O O O O Si Si Si O O O Si O O O O Si O O O O Si O O O O Si Si O O Si Si O O Si O O O O O Si Si Si Si O O O Si O O O Si O O Hf O O Hf Hf Hf O O O Hf O O O O Hf O O O Hf O O Hf O O O O Hf O Hf O O Hf O O O O O O Hf Hf Hf O Hf Hf O O O Hf Hf O Hf O O O Hf O Hf O O O O O O O O Hf Hf O O Hf V O Mo O O O Mo O O O O Mo Mo O O O O O V O O O Mo Mo O O O O O O O", "tags": "0100011001001011101011011001110111101000011011110111000011000001101010102222111211211221221221212221112212222111221111111222111212112121212222111111111111111111111111111111111", "positions_angstrom": [[2.609, 7.785, 8.442], [6.599, 5.377, 12.344], [5.663, 5.964, 8.659], [4.306, 8.141, 6.494], [8.296, 1.01, 6.33], [7.407, 7.277, 13.999], [7.48, 1.762, 11.217], [8.242, 5.737, 7.654], [5.286, 4.387, 8.592], [9.485, 4.064, 14.882], [10.488, 8.053, 6.608], [6.395, 3.799, 7.583], [2.458, 3.45, 10.205], [2.153, 3.563, 5.874], [5.493, 4.093, 10.167], [0.225, 9.944, 10.545], [10.305, 4.602, 12.255], [8.825, 5.439, 6.167], [1.284, 7.32, 9.253], [3.838, 4.085, 7.93], [3.873, 1.353, 9.456], [0.322, 5.017, 15.166], [0.274, 1.742, 6.163], [7.647, 3.371, 11.012], [4.835, 7.737, 14.197], [6.728, 1.001, 6.66], [0.624, 3.317, 6.408], [3.281, 8.122, 14.305], [7.571, 6.056, 10.025], [8.873, 1.221, 10.636], [6.477, 1.127, 8.288], [5.315, 0.594, 9.294], [9.188, 5.807, 12.431], [6.158, 0.914, 10.675], [2.422, 0.69, 11.507], [6.797, 8.0, 7.678], [1.079, 4.135, 9.526], [1.538, 8.068, 6.09], [9.853, 0.628, 8.358], [2.889, 5.972, 6.418], [6.051, 10.086, 6.236], [1.659, 5.382, 14.304], [1.005, 1.693, 9.717], [4.785, 4.361, 5.514], [3.119, 9.216, 15.517], [10.441, 4.063, 10.725], [2.528, 1.808, 10.271], [10.188, 0.776, 9.87], [9.567, 6.902, 5.87], [9.887, 3.46, 13.372], [6.285, 8.159, 14.773], [7.807, 5.861, 13.334], [9.976, 4.324, 5.838], [4.895, 9.647, 8.558], [7.15, 6.618, 8.471], [6.222, 2.207, 5.676], [2.27, 6.878, 14.546], [1.452, 7.876, 10.782], [7.487, 4.775, 5.404], [0.604, 3.731, 7.962], [3.409, 4.463, 6.396], [5.507, 8.925, 7.24], [6.265, 3.812, 5.963], [6.844, 4.79, 10.853], [1.262, 5.19, 12.738], [0.049, 7.833, 8.259], [2.961, 8.797, 12.849], [2.859, 7.511, 6.858], [1.332, 5.722, 9.359], [9.984, 9.557, 6.258], [6.606, 9.702, 14.323], [9.77, 0.587, 6.751], [8.864, 3.611, 23.582], [1.871, 8.862, 23.588], [7.114, 10.276, 24.067], [3.614, 1.216, 25.596], [0.485, 8.845, 16.391], [3.426, 0.834, 20.074], [1.755, 3.468, 21.527], [5.366, 2.363, 25.17], [2.331, 4.678, 19.959], [8.842, 9.913, 19.983], [3.62, 8.907, 25.547], [0.003, 0.743, 20.198], [9.022, 6.079, 16.736], [1.868, 6.14, 23.779], [7.117, 6.467, 25.591], [7.195, 1.326, 18.138], [7.116, 5.026, 24.065], [1.867, 3.612, 23.584], [7.923, 7.125, 18.874], [5.369, 3.609, 23.583], [3.616, 10.275, 24.07], [7.021, 4.723, 21.863], [8.866, 8.86, 23.585], [7.115, 8.708, 18.045], [0.118, 6.467, 25.593], [5.365, 0.889, 23.781], [7.117, 1.217, 25.591], [7.233, 4.469, 18.361], [7.262, 2.942, 17.105], [3.422, 0.437, 17.954], [8.865, 2.364, 25.166], [3.618, 3.658, 25.541], [3.666, 7.335, 21.917], [1.868, 7.611, 25.171], [1.867, 0.89, 23.78], [0.116, 1.218, 25.594], [3.618, 6.465, 25.592], [2.467, 7.206, 19.803], [5.184, 7.055, 19.904], [3.432, 2.217, 21.63], [0.116, 10.277, 24.069], [3.617, 5.026, 24.065], [8.923, 8.563, 21.518], [6.058, 9.552, 19.558], [5.306, 3.197, 21.495], [6.909, 5.667, 20.032], [1.777, 2.255, 19.615], [0.083, 10.017, 21.952], [8.951, 2.077, 19.939], [5.367, 7.612, 25.167], [1.866, 2.363, 25.169], [0.116, 8.908, 25.544], [5.555, 8.656, 21.406], [3.832, 9.936, 21.591], [7.135, 2.282, 21.625], [8.866, 0.887, 23.779], [1.761, 8.572, 21.426], [5.365, 8.861, 23.582], [7.216, 0.892, 20.109], [7.23, 7.423, 21.423], [5.367, 6.138, 23.776], [0.187, 2.178, 21.66], [7.114, 8.909, 25.541], [0.158, 4.669, 22.013], [7.116, 3.66, 25.543], [7.039, 10.012, 21.927], [0.114, 3.659, 25.54], [0.116, 5.027, 24.066], [8.867, 7.612, 25.17], [8.867, 6.139, 23.779], [0.044, 0.566, 18.069], [8.963, 3.5, 21.448], [1.83, 3.689, 18.369], [6.82, 1.708, 15.37], [2.912, 0.441, 16.212], [7.481, 1.438, 12.8], [3.565, 4.811, 22.002], [5.27, 1.665, 20.043], [3.656, 6.115, 20.514], [5.06, 4.633, 20.05], [0.096, 7.544, 21.371], [0.151, 7.056, 18.606], [8.532, 9.59, 17.082], [3.995, 4.466, 16.285], [1.555, 9.486, 11.812], [3.939, 1.356, 15.257], [0.258, 4.261, 18.137], [4.985, 5.767, 15.94], [6.249, 8.146, 16.394], [2.87, 4.364, 14.773], [7.549, 0.667, 14.354], [9.151, 0.366, 14.9], [0.493, 9.545, 13.093], [1.229, 0.797, 15.691], [9.521, 5.845, 18.335], [10.139, 10.285, 16.527], [9.063, 3.117, 16.108], [8.918, 5.067, 20.119], [3.042, 5.069, 17.703], [2.331, 2.774, 17.096], [8.065, 4.838, 14.557], [5.199, 3.245, 16.733], [1.752, 10.062, 20.068]]}, "structure_after_r2SCAN": {"cell_angstrom": [10.5, 10.5, 31.0], "elements": "O O O O O O Si O Si Si Si O O O O O Si Si Si O O O O O O Si Si Si O O O Si O O O O Si O O O O Si O O O O Si Si O O Si Si O O Si O O O O O Si Si Si Si O O O Si O O O Si O O Hf O O Hf Hf Hf O O O Hf O O O O Hf O O O Hf O O Hf O O O O Hf O Hf O O Hf O O O O O O Hf Hf Hf O Hf Hf O O O Hf Hf O Hf O O O Hf O Hf O O O O O O O O Hf Hf O O Hf V O Mo O O O Mo O O O O Mo Mo O O O O O V O O O Mo Mo O O O O O O O", "tags": "0100011001001011101011011001110111101000011011110111000011000001101010102222111211211221221221212221112212222111221111111222111212112121212222111111111111111111111111111111111", "positions_angstrom": [[2.609, 7.785, 8.442], [6.778, 5.198, 12.35], [5.663, 5.964, 8.659], [4.306, 8.141, 6.494], [8.296, 1.01, 6.33], [7.628, 7.106, 13.994], [7.565, 1.75, 11.126], [8.242, 5.737, 7.654], [5.286, 4.387, 8.592], [9.743, 3.911, 14.816], [10.488, 8.053, 6.608], [6.395, 3.799, 7.583], [2.504, 3.423, 10.189], [2.153, 3.563, 5.874], [5.51, 4.101, 10.169], [0.338, 9.893, 10.5], [10.476, 4.5, 12.206], [8.825, 5.439, 6.167], [1.288, 7.288, 9.234], [3.838, 4.085, 7.93], [3.944, 1.354, 9.48], [0.607, 4.86, 15.055], [0.274, 1.742, 6.163], [7.736, 3.323, 10.749], [5.085, 7.664, 13.987], [6.728, 1.001, 6.66], [0.624, 3.317, 6.408], [3.525, 8.043, 14.061], [7.579, 6.074, 10.021], [8.983, 1.129, 10.695], [6.477, 1.127, 8.288], [5.356, 0.565, 9.308], [9.36, 5.688, 12.402], [6.255, 0.838, 10.66], [2.47, 0.67, 11.504], [6.797, 8.0, 7.678], [1.136, 4.108, 9.493], [1.538, 8.068, 6.09], [9.853, 0.628, 8.358], [2.889, 5.972, 6.418], [6.051, 10.086, 6.236], [1.918, 5.294, 14.158], [1.098, 1.63, 9.64], [4.785, 4.361, 5.514], [3.392, 9.188, 15.226], [10.508, 3.98, 10.674], [2.583, 1.784, 10.27], [10.274, 0.728, 9.855], [9.567, 6.902, 5.87], [10.114, 3.324, 13.298], [6.522, 8.131, 14.571], [7.996, 5.694, 13.321], [9.976, 4.324, 5.838], [4.895, 9.647, 8.558], [7.15, 6.618, 8.471], [6.222, 2.207, 5.676], [2.504, 6.814, 14.36], [1.452, 7.797, 10.773], [7.487, 4.775, 5.404], [0.604, 3.731, 7.962], [3.409, 4.463, 6.396], [5.507, 8.925, 7.24], [6.265, 3.812, 5.963], [6.917, 4.743, 10.8], [1.452, 5.086, 12.616], [0.049, 7.833, 8.259], [3.196, 8.696, 12.596], [2.859, 7.511, 6.858], [1.37, 5.694, 9.316], [9.984, 9.557, 6.258], [6.97, 9.564, 13.889], [9.77, 0.587, 6.751], [9.006, 3.589, 23.226], [2.013, 8.84, 23.232], [7.257, 10.253, 23.711], [3.757, 1.194, 25.24], [0.908, 8.894, 16.047], [3.607, 0.819, 19.744], [1.889, 3.45, 21.172], [5.508, 2.34, 24.814], [2.453, 4.729, 19.661], [8.956, 9.831, 19.581], [3.762, 8.885, 25.191], [0.104, 0.7, 19.786], [9.231, 6.043, 16.48], [2.01, 6.118, 23.423], [7.259, 6.444, 25.235], [7.358, 0.819, 17.859], [7.258, 5.003, 23.71], [2.009, 3.59, 23.228], [8.009, 7.195, 18.492], [5.511, 3.587, 23.227], [3.758, 10.252, 23.714], [7.177, 4.71, 21.447], [9.008, 8.838, 23.229], [7.37, 9.007, 17.777], [0.26, 6.444, 25.237], [5.507, 0.866, 23.425], [7.259, 1.195, 25.236], [7.329, 4.179, 18.206], [7.524, 2.629, 17.016], [3.634, 0.472, 17.618], [9.007, 2.341, 24.811], [3.76, 3.635, 25.185], [3.801, 7.321, 21.604], [2.011, 7.589, 24.815], [2.009, 0.867, 23.424], [0.258, 1.195, 25.238], [3.76, 6.442, 25.236], [2.615, 7.264, 19.484], [5.308, 7.04, 19.581], [3.584, 2.213, 21.268], [0.258, 10.254, 23.714], [3.759, 5.003, 23.709], [9.075, 8.509, 21.176], [6.111, 9.544, 19.34], [5.46, 3.222, 21.144], [7.033, 5.673, 19.607], [1.983, 2.301, 19.226], [0.179, 10.008, 21.567], [8.985, 2.053, 19.546], [5.509, 7.59, 24.811], [2.009, 2.34, 24.813], [0.258, 8.886, 25.189], [5.669, 8.563, 21.083], [3.956, 9.926, 21.274], [7.282, 2.266, 21.387], [9.008, 0.864, 23.423], [1.922, 8.57, 21.068], [5.507, 8.838, 23.226], [7.306, 0.818, 19.949], [7.373, 7.396, 21.1], [5.509, 6.115, 23.421], [0.304, 2.17, 21.199], [7.256, 8.886, 25.186], [0.284, 4.634, 21.648], [7.259, 3.637, 25.187], [7.217, 9.977, 21.604], [0.256, 3.637, 25.184], [0.258, 5.005, 23.71], [9.009, 7.59, 24.814], [9.009, 6.117, 23.423], [0.203, 0.579, 17.687], [9.076, 3.511, 21.063], [2.069, 3.74, 18.049], [7.086, 1.393, 15.318], [3.186, 0.425, 15.862], [7.51, 1.628, 12.74], [3.723, 4.8, 21.659], [5.457, 1.707, 19.698], [3.778, 6.104, 20.174], [5.165, 4.645, 19.701], [0.264, 7.518, 21.086], [0.272, 7.325, 18.271], [8.904, 9.413, 16.591], [4.343, 4.394, 16.07], [1.672, 9.416, 11.754], [4.222, 1.33, 14.905], [0.522, 4.427, 17.872], [5.375, 5.674, 15.744], [6.431, 8.386, 16.167], [3.208, 4.351, 14.561], [7.792, 0.584, 14.1], [9.455, 0.389, 14.497], [0.701, 9.413, 13.102], [1.529, 0.846, 15.348], [9.773, 5.99, 18.076], [10.43, 10.253, 16.128], [9.31, 2.939, 16.032], [9.084, 5.152, 19.741], [3.425, 5.041, 17.503], [2.579, 2.884, 16.733], [8.299, 4.645, 14.509], [5.506, 3.112, 16.476], [1.897, 10.11, 19.732]]}, "run_times": ["melt and quench of 2 cells with the learned potential PET-MAD, 64 runs (175 atoms): 3,344 to 6,126 s each on 4 vCPUs (AMD EPYC, Intel Xeon).", "r²SCAN relaxation, 128 runs (175 atoms): 108 to 1,922 s each on 16 vCPUs (AMD EPYC, Intel Xeon).", "HSE06 single point, 3 runs (175 atoms): 608 to 1,364 s each on 16 vCPUs (AMD EPYC, Intel Xeon)."]}